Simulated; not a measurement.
{"formula": "SrYOsO6", "space_group": "P-31c", "property": "magnetic ground state among collinear orders", "method": {"name": "r²SCAN", "program": "dft", "known_error": "On oxides and halides that come out as metals without a U in our tests, it told rightly whether a magnet has a net moment or is an antiferromagnet in 25 of 44, and gave moments to 32 of 38 that have no magnetic order. Its competing phases and elements may have used any of our builds. Put on one zero, their energies agreed within 0.13 meV per atom in nine of ten, but about one magnetic run in fifty ended in another state."}, "notes": ["The moments are spins alone, and a site's is that within a sphere whose radius is about 0.4 of its atom's shortest bond. That holds only a third to three quarters of a 4d or 5d ion's spin.", "The values with spin–orbit coupling rest on a further run, with no atom moved and the spins started along c. All the others leave it out.", "The polarisation is averaged over about 0.1 eV.", "Without a U, r²SCAN can turn an insulating oxide or halide with moments into a metal.", "The magnetic orders were compared without spin–orbit coupling, which is strong on Os, and can change which is lowest.", "r²SCAN can give a metal moments that are too large, or that the real one lacks, and can choose the wrong order."], "caution": "Some of these results are doubtful; see the notes after them.", "values": {"magnetic_order": "ferromagnetic", "kind_of_order_is_decided_in_this_method": true, "net_moment_μB_per_formula_unit": 1.0, "magnetisation_T": 0.086, "site_moments_μB": {"Os": 0.45, "O": 0.03}, "spin_polarisation_at_fermi_level_percent": 100, "whole_band_gap_of_the_insulating_spin_eV": 1.89, "with_spin_orbit": {"sizes_of_spin_moments_μB": {"Os": 0.41}, "net_spin_moment_μB_per_formula_unit": 0.93}, "without_it_on_the_same_k_points": {"sizes_of_spin_moments_μB": {"Os": 0.45}, "net_spin_moment_μB_per_formula_unit": 1.0}, "list_of_orders": [{"order": "parallel spins", "energy_meV_per_magnetic_atom": 0}, {"order": "spins opposed in none of the Os–Os pairs at 5.54 Å and half at 6.02 Å", "energy_meV_per_magnetic_atom": 7.1}, {"order": "spins opposed in none of the Os–Os pairs at 5.54 Å and all at 6.02 Å", "energy_meV_per_magnetic_atom": 13.7}, {"order": "spins opposed in 2/3 of the Os–Os pairs at 5.54 Å and 2/3 at 6.02 Å", "energy_meV_per_magnetic_atom": 23}]}, "structure": {"cell": {"a": 5.54, "c": 10.205}, "sites": [["Sr", "2b", 0, 0, 0], ["Y", "2c", "1/3", "2/3", 0.25], ["Os", "2d", "2/3", "1/3", 0.25], ["O", "12i", 0.0479, 0.3924, 0.6452]], "relaxed_in": "r²SCAN", "starting_structure": "a calculated one from the Alexandria database"}, "ground_state": {"method": "r²SCAN", "program": "dft", "energy_above_hull_meV_per_atom": 68}, "notes_on_the_results": {"notes": ["By their coarse meshes of k-points, the list's energies can be several meV off.", "This is the lowest state found from 14 collinear starts. The list's distances and energies, per Os, are from rougher runs with fewer k-points, on one structure close to the final one. With the two compared states relaxed and with the full k-points, the best other state lies 7.0 meV per Os higher. The list leaves out further states, from +32 up.", "A distortion to a lower symmetry strains the crystal by up to 0.2% and shifts atoms by up to 0.01 Å, which is averaged out in the structure that is given.", "It is a half-metal, with its gap in the minority spin."]}}